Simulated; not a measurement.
{"formula": "Na2PaPo3", "space_group": "C2/m", "property": "electric field gradients and quadrupole couplings", "method": {"name": "r²SCAN+rVV10", "program": "dft", "known_error": "In our tests on 74 crystals, none a known magnet or with a U, 83 quadrupole couplings lay typically 10% from the measured ones, but small ones can be far off, and in four salts with nearly degenerate d orbitals Fe's Mössbauer splittings were mostly 1.6 to 3 times too large."}, "notes": ["The gradients are for atoms at rest. Vzz is the tensor's principal value of largest size. A coupling is the size of eQVzz/h, for the isotope's tabulated quadrupole moment Q (Stone, IAEA, INDC(NDS)-0833, 2021). A site's number counts its element's sites in the structure's order.", "Spin–orbit coupling is left out, which can move the gradients at and beside Pa and Po. In our tests it moved some heavy elements' by next to nothing, and Bi's in Bi₂Se₃ by over half.", "We haven't compared a gradient at Po1 and Po2 with measurement, so the known error doesn't cover it.", "The gradients are those of the magnetic state, whose order, uneven filling of the orbitals or slight distortion can give a site a gradient or an asymmetry that the structure's symmetry forbids. Where it makes a site's atoms differ, the largest is given. An NQR line leaves out the hyperfine field of that order, which would split it.", "The remaining notes are on the crystal's structure and ground state.", "Nearly all the compounds of Po from which the hull is built are copies of like elements' compounds, so a missing competing phase is likelier than usual.", "Few compounds of Pa have been made, so a missing competing phase is likelier than usual.", "A partly filled 5f shell has several states in r²SCAN, and a calculation can end in one that is up to 0.1 eV per atom above the lowest, with another gap and another ranking of the magnetic orders.", "With moments on an open 5f shell, the gap in r²SCAN+rVV10 was typically one to two thirds of HSE06's in our tests, both without spin–orbit coupling, which may narrow them.", "With spin–orbit coupling a gap in r²SCAN+rVV10 is usually too narrow, so it needn't be nearer the real one than the gap without.", "r²SCAN+rVV10 can choose the wrong magnetic order, or give one to a crystal that really has none."], "caution": "The crystal's structure or ground state is in some doubt; see the notes after the results.", "structure": {"cell": {"a": 7.967, "b": 13.809, "c": 7.99, "beta": 109.5}, "sites": [["Na", "2a", 0, 0, 0], ["Na", "2d", 0, 0.5, 0.5], ["Na", "4g", 0, 0.3373, 0], ["Pa", "4h", 0, 0.1673, 0.5], ["Po", "4i", 0.2347, 0, 0.7412], ["Po", "8j", 0.2463, 0.173, 0.2593]], "relaxed_in": "r²SCAN+rVV10", "starting_structure": "a guess, made by putting other elements into another crystal's structure, with its cell estimated from like compounds, by learned potentials and a fit to DFT's volumes"}, "values": {"sites": {"Na1": {"Vzz_1e21_V_per_m2": -0.47, "asymmetry": 0.11, "Vzz_axis": "towards a neighbouring Po", "isotope": "23Na", "quadrupole_coupling_size_MHz": 1.19, "highest_NQR_line_MHz": 0.594}, "Na2": {"Vzz_1e21_V_per_m2": 0.109, "asymmetry": 0.22, "Vzz_axis": "at 54° to its shortest bond (to Po)", "isotope": "23Na", "quadrupole_coupling_size_MHz": 0.273, "highest_NQR_line_MHz": 0.138}, "Na3": {"Vzz_1e21_V_per_m2": 0.24, "asymmetry": 0.43, "Vzz_axis": "towards a neighbouring Po", "isotope": "23Na", "quadrupole_coupling_size_MHz": 0.607, "highest_NQR_line_MHz": 0.313}, "Pa": {"Vzz_1e21_V_per_m2": null}, "Po1": {"Vzz_1e21_V_per_m2": 2.98, "asymmetry": 0.52}, "Po2": {"Vzz_1e21_V_per_m2": 2.39, "asymmetry": 0.18}}}, "ground_state": {"method": "r²SCAN+rVV10", "program": "dft", "energy_above_hull_meV_per_atom": 0, "magnetic_order": "antiferromagnetic"}, "notes_on_the_results": {"notes": ["In 10²¹ V/m², Vzz comes out as −0.75 (asymmetry 0.06) at Pa. That isn't given as a value, since the f shell may be partly filled, and this calculation can't be relied on for which of its orbitals are filled.", "The remaining notes are on the crystal's structure and ground state.", "The ground state's moments on protactinium are the spins alone, without the orbital moments that spin–orbit coupling brings. The real moments on protactinium, and their order, may be quite different, or they may vanish."]}, "run_times": {"this_property": ["r²SCAN+rVV10 single point with electric field gradients (12 atoms, 96 k-points, spin-polarised): 2.4 min on 16 vCPUs (Intel Xeon)."]}}